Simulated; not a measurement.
{"formula": "CH3LiO3", "space_group": "Pna2_1", "property": "electronic permittivity and Born charges", "method": {"name": "HSE06 perturbation theory, with the ions held, on the structure from r²SCAN+rVV10", "program": "dft", "known_error": "In our tests of HSE06 on 19 crystals without moments, the electronic permittivity was typically 2% from the measured one, and at worst 35% too low, but no tested crystal was molecular or hydrogen-bonded."}, "notes": ["The indices and the reflectance, at normal incidence, hold well below the gap and above the vibrations, and the polarisability is by Clausius and Mossotti's relation. A single permittivity is a mean over directions, and the single index and the reflectance follow from the mean electronic permittivity. The principal indices are listed lowest first, and the birefringence is their spread.", "Tensors have x along a and y in the plane of a and b, and a Born tensor is that of the atom at its site's listed position, with a row for each direction of the field. An element's sites are numbered in the structure's order.", "The structure's stability wasn't tested in HSE06.", "The remaining notes are on the crystal's structure and ground state.", "The gap in r²SCAN+rVV10 is typically 20 to 30% too narrow, by our tests."], "values": {"electronic_permittivity": 2.13, "refractive_index": 1.46, "principal_refractive_indices": [1.365, 1.492, 1.521], "birefringence": 0.155, "reflectance_below_the_gap": 0.035, "electronic_polarisability_Å3_per_formula_unit": 4.8, "electronic_permittivity_tensor": [[2.23, 0, 0], [0, 1.86, 0], [0, 0, 2.31]], "born_charges_e": [{"site": "Li", "mean": 1.03, "tensor": [[1.06, 0.03, -0.11], [0, 0.96, -0.01], [0.13, 0.07, 1.08]]}, {"site": "H1", "mean": 0.56, "tensor": [[0.38, 0.09, 0.23], [0.07, 0.45, 0.21], [0.19, 0.26, 0.86]]}, {"site": "H2", "mean": 0.67, "tensor": [[1.19, 0.03, 0.35], [0.03, 0.35, -0.03], [0.53, -0.06, 0.49]]}, {"site": "H3", "mean": 0.01, "tensor": [[-0.1, 0.07, 0.09], [0.07, 0.13, -0.03], [0.12, -0.03, -0.01]]}, {"site": "C", "mean": 1.55, "tensor": [[1.77, 0.23, -0.88], [0.22, 0.36, 0.05], [-0.69, 0.06, 2.51]]}, {"site": "O1", "mean": -1.17, "tensor": [[-1.25, -0.1, -0.2], [-0.06, -0.92, 0.06], [-0.28, 0.05, -1.33]]}, {"site": "O2", "mean": -1.32, "tensor": [[-1.8, -0.24, 0.5], [-0.16, -0.71, -0.01], [0.84, 0.1, -1.46]]}, {"site": "O3", "mean": -1.33, "tensor": [[-1.24, 0.02, 0.7], [-0.02, -0.6, -0.02], [0.16, -0.13, -2.15]]}]}, "structure": {"cell": {"a": 9.917, "b": 6.206, "c": 4.759}, "sites": [["Li", "4a", 0.0515, 0.114, 0], ["H", "4a", 0.0196, 0.5197, 0.3843], ["H", "4a", 0.1275, 0.6038, 0.6046], ["H", "4a", 0.2087, 0.6482, 0.1068], ["C", "4a", 0.2008, 0.1083, 0.4821], ["O", "4a", 0.0301, 0.6055, 0.5561], ["O", "4a", 0.0917, 0.0815, 0.6115], ["O", "4a", 0.2142, 0.0943, 0.2199]], "relaxed_in": "r²SCAN+rVV10", "starting_structure": "a calculated one from the Materials Project"}, "ground_state": {"method": "r²SCAN+rVV10", "program": "dft", "energy_above_hull_meV_per_atom": 68, "magnetic_order": "none"}, "run_times": {"this_property": ["HSE06 single point (32 atoms, 12 k-points): 17 s on 16 vCPUs (AMD EPYC).", "HSE06 DFPT permittivity and Born charges with their ground state (32 atoms, 12 k-points, further k-points of its own for the field's response): 64 s on 16 vCPUs (AMD EPYC).", "Together these used 22 vCPU-minutes."]}}